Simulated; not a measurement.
{"formula": "ZrI2Cl", "space_group": "Amm2", "property": "refractive index and optical absorption", "method": {"name": "r²SCAN+rVV10 by independent particles, moved to HSE06's gap, without excitons, local fields, phonons or spin–orbit coupling", "program": "dft", "known_error": "In our tests on 54 crystals with direct gaps over 1.2 eV, it missed the refractive index measured below the gap by 3% on average, while Abbe numbers were about a quarter too high, and absorption near the edge was often only half the measured."}, "notes": ["Coordinates of k are in the reciprocal axes of the conventional cell."], "caution": "Some of these results are doubtful; see the notes after them.", "values": {"refractive_index_at_long_wavelengths": 2.75, "electronic_permittivity": 8.24, "refractive_index_at_589_nm": 1.74, "refractive_index_at_589_nm_by_polarisation": {"along a": 0.76, "along b": 2.19, "along c": 2.28}, "birefringence_at_long_wavelengths": 1.76, "birefringence_at_589_nm": 1.527, "abbe_number": null, "onset_of_direct_absorption_at_1_per_μm_eV": 0.96, "onset_above_band_gap_eV": 0.21, "onset_of_direct_absorption_at_10_per_μm_eV": 1.17, "direct_absorption_at_589_nm_per_μm": 17, "efficiency_of_an_ideal_solar_cell_0.5_μm_thick_by_direct_absorption_percent": 21.0}, "structure": {"cell": {"a": 6.374, "b": 12.38, "c": 7.294}, "sites": [["Zr", "4c", 0.2425, 0, 0], ["I", "2a", 0, 0, 0.3353], ["I", "2b", 0.5, 0, 0.6671], ["I", "4d", 0, 0.174, 0.8475], ["Cl", "4e", 0.5, 0.1383, 0.1398]], "relaxed_in": "r²SCAN+rVV10", "starting_structure": "a calculated one from the Open Quantum Materials Database"}, "ground_state": {"method": "r²SCAN+rVV10", "program": "dft", "energy_above_hull_meV_per_atom": 18, "magnetic_order": "none"}, "notes_on_the_results": {"notes": ["Every transition is moved up by 0.53 eV, which makes the least direct gap 0.89 eV, as in HSE06. The band gap in HSE06 is 0.74 eV, and without phonons nothing is absorbed between the two.", "The transition across r²SCAN+rVV10's least direct gap, at the zone-boundary point k = (0.5, 0.5, 0.5), is forbidden or nearly so: its Kane energy 2|p|²/m is under 0.01 eV. The first transition at that point whose mean Kane energy is 1 eV or more lies 0.40 eV higher.", "Some polarisation reaches 1 per μm at 0.93 eV, and at 1.09 eV all of them do, a spread of 0.17 eV. By axis, it is first reached at 0.93 eV along a, 1.04 eV along b and 1.09 eV along c.", "Up to 8 eV, the mean ε₂, smoothed by 0.1 eV, has peaks of 14 at 1.3 eV, 4.2 at 3.9 eV and 4.7 at 7.3 eV.", "Light of 589 nm lies above the direct gap, so the index there is the real part of a complex one, which we haven't tested and which can change fast with the wavelength. The mean index doesn't rise from 656 nm to 486, where it is 1.83 and 1.78, so it has no Abbe number.", "The mean indices, the absorption, its onsets and the efficiency are from n and k averaged over the three principal polarisations, whose permittivities are the eigenvalues of the complex tensor. The electronic permittivity is the mean of those eigenvalues in the static limit, and so needn't be the mean index squared. At 589 nm the three polarisations have indices of 0.76, 2.19 and 2.28, and coefficients 4πk/λ of 50, 0.51 and 0.41 per μm. Where the polarisations differ much, a real film or powder can be far from their mean, depending on its grains' size and orientation. For the first polarisation, ε₁ is negative, and a flat face would reflect 64% of the light, so the coefficient says how fast light dies away inside the crystal, and not how much of a beam is absorbed. Strong transitions at lower photon energies push at least one polarisation's ε₁ near or below zero there. Local fields and those transitions' lifetimes would move and weaken that resonance, so the values at this wavelength are only rough.", "Sunlight (AM1.5G) offers 58.1 mA/cm² above the band gap of 0.74 eV, of which a film 500 nm thick on a mirror, with no reflection at its front, absorbs 49.6 by direct transitions. With only the radiative loss of a perfect absorber with that gap, a film's efficiency would be 21.0%. That is as uncertain as the absorption near the edge.", "The shift exceeds the gap that it corrects, so the strength of the absorption near the edge is uncertain. Local fields would lower the index and the absorption most for light polarised perpendicular to its chains. If p, d or f levels of I form a band edge, spin–orbit coupling mixes them, which can brighten a weak or forbidden transition, though not one that parity forbids, and can shrink the spread between polarisations.", "The onsets share the error of HSE06's gap. In our tests on 27 semiconductors to which it gave under 1 eV, HSE06 missed the measured gap by 0.2 eV on average.", "The remaining notes are on the crystal's structure and ground state.", "Another structure of this formula, one from OQMD in space group Cmcm, lies 9 meV per atom below the crystal.", "In r²SCAN+rVV10, a gap as narrow as this crystal's is often half the real one, or less."]}, "run_times": {"this_property": ["HSE06 single point with band energies, 2 runs (8 atoms, 75 k-points): 74 s (bands at 7 k-points) and 86 s (bands at 5 k-points) on 16 vCPUs (Intel Xeon).", "r²SCAN+rVV10 single point with independent-particle optics (8 atoms, 120 k-points, 60-point k-mesh for the optics, 113 bands, k·p interpolation between the k-points): 2.1 min on 4 vCPUs (Intel Xeon).", "r²SCAN+rVV10 single point with independent-particle optics (8 atoms, 120 k-points, 1 k-point for the optics, 22 empty bands): 66 s on 4 vCPUs (Intel Xeon).", "Together these used 55 vCPU-minutes."]}}